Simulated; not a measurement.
{"formula": "Ti2Nb6Sn", "space_group": "C2/m", "property": "orbital make-up of the electronic states", "method": {"name": "r²SCAN, with Löwdin's projections of the states", "program": "our DFT code", "known_error": "In our tests on 61 crystals, our DFT code and VASP agreed within 0.05 eV on a centre and 1 point on a share nine times in ten, but another choice of orbitals often changes a share by 10 to 60% of itself, and typically moves a centre by 0.1 eV, or by 0.3 for an early metal's d and 0.7 for a metal's p."}, "notes": ["Our DFT code projects the states on free atoms' orbitals, made orthogonal by Löwdin's method, and our own script averages over energy, so counts and shares are approximate.", "A shell's centre is the mean energy of the middle 80% of its filled states, over all its element's atoms, and its marks are the means around their 10% and 90% points. Its count includes its share of the bonds, so a formally empty shell has one too.", "Energies are from the Fermi level, and states are counted down to −17 eV. A shell may have gaps between its marks, so its centre is a mean and needn't be a level. Weight in a distant band can pull a mark far out, and the centre too.", "Densities of states are of both spins, and are converged to about 5%, except beside narrow peaks and in dips. Those at the Fermi level are averaged over about 0.1 eV, so beside a steep edge they take in its tail.", "The rest of the states lies in shells that aren't named, such as most elements' outer s, or in no orbital, as between the atoms. Most metals' empty p shells aren't projected on, so their neighbours' counts and shares take in part of that weight.", "These states are calculated without spin–orbit coupling, which would split Sn 5p."], "values": {"filled_shells": {"Ti 3d": {"electrons_per_atom": 2.8, "centre_eV": -1.28, "lower_mark_eV": -3.0, "upper_mark_eV": -0.2}, "Nb 4d": {"electrons_per_atom": 4.3, "centre_eV": -1.71, "lower_mark_eV": -3.4, "upper_mark_eV": -0.4}, "Sn 5s": {"electrons_per_atom": 1.3, "centre_eV": -8.34, "lower_mark_eV": -8.8, "upper_mark_eV": -4.7}, "Sn 5p": {"electrons_per_atom": 3.0, "centre_eV": -3.24, "lower_mark_eV": -4.7, "upper_mark_eV": -1.0}}, "states_at_the_fermi_level_per_eV_per_atom": 1.03, "mean_states_per_eV_per_atom_in_ranges_from_the_fermi_level": {"−1.5 to 0 eV": 1.33, "−0.3 to 0 eV": 1.25, "0 to 0.3 eV": 1.04, "0 to 1.5 eV": 0.78}, "shares_at_the_fermi_level_percent": {"Nb 4d": 59, "Ti 3d": 27, "Sn 5p": 3, "the rest": 10}, "states_at_the_fermi_level_per_eV_per_atom_of_its_element": {"Ti 3d": 1.27, "Nb 4d": 0.91, "Sn 5s": 0.033, "Sn 5p": 0.27}}, "structure": {"cell": {"a": 13.775, "b": 4.713, "c": 5.514, "beta": 113.81}, "sites": [["Ti", "4i", 0.1205, 0, 0.573], ["Nb", "4i", 0.2312, 0, 0.1317], ["Nb", "4i", 0.3377, 0, 0.6734], ["Nb", "4i", 0.4459, 0, 0.2394], ["Sn", "2a", 0, 0, 0]], "relaxed_in": "r²SCAN", "starting_structure": "a calculated one from the Alexandria database"}, "ground_state": {"method": "r²SCAN", "program": "our DFT code", "energy_above_hull_meV_per_atom": 82, "magnetic_order": "none"}, "notes_on_the_results": {"notes": ["Within 1.5 eV of the Fermi level the density of states, per eV and atom and averaged over about 0.1 eV, is highest (1.66) at −1.35 eV. Within 1.5 eV of the Fermi level it is lowest (0.44) at +1.35 eV."]}, "run_times": {"this_property": ["Our DFT code, r²SCAN single point with density of states (9 atoms, 448 k-points, 2,925-point k-mesh for the density of states): 67 s on 16 vCPUs (Intel Xeon)."]}}